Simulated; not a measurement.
{"series": "Core levels of the products of the adsorption of the chlorosilanes on bare C54-TiSi₂(001)", "what_changes": "the number of Cl", "about": "These values are gathered from the members' own records, and the series may have further members that aren't given here. A pair of members is compared in the methods that have both. The methods disagree on it if two put it in opposite orders, each by more than any stated margin, and it's otherwise too close to tell if one is within that margin. Signs are counted likewise. A percentage is null where the mean size is within the margin. Agreement between methods doesn't show that they're right.", "quantities": [{"quantity": "Si 2p3/2 binding energy from the Fermi level, in eV", "methods_and_checks": ["Plane-wave PAW DFT in VASP 6.6.1, as the difference of total energies with and without a core hole, corrected on a surface for the hole's periodic images. Each functional takes the same structure, which r²SCAN+rVV10 in our DFT code relaxed, mostly from a learned potential's proposal. Each element's binding energies are tied to one measured line, so the functionals' agreement on their size shows little, and it's their changes between members that test them. The runs have a frozen core, and on our test molecules r²SCAN's 2p shifts of Al, Si, P and S were on average 6 to 7% larger than all-electron PySCF's, by up to 0.6 eV, and some metals' were off by as large a share or more. A small shift whose initial- and final-state parts nearly cancel can be off by a larger one. A member with unlike atoms of an element gives the sort that its note names. Unless the quantity names an element, that atom can be of another element from one member to the next, as the one that binds comes first. Outside metals each face has its own zero, its vacuum level, so a change of binding energy between faces includes that of their potentials, and spectra wouldn't show it as it stands. Members can differ in their site and coverage, and their own records have the known errors."], "members": [{"member": "SiH3Cl", "note": "2p3/2 of Si in SiH3, bonded to 3 H, and to 2 Si and 2 Ti of the surface; its sort is unchecked against measurements", "r²SCAN": 99.99, "RPBE": 100.01, "PBEsol": 100.05}, {"member": "SiH2Cl2", "note": "2p3/2 of Si in SiH2, bonded to 2 H, and to 2 Si and Ti of the surface; its sort is unchecked against measurements", "r²SCAN": 99.39, "RPBE": 99.44, "PBEsol": 99.51}, {"member": "SiHCl3", "note": "2p3/2 of Si in Cl2HSi, bonded to H and 2 Cl, and to Si of the surface; its sort is unchecked against measurements", "r²SCAN": 101.69, "RPBE": 101.58, "PBEsol": 101.6}, {"member": "SiCl4", "note": "2p3/2 of Si in Cl3Si, bonded to 3 Cl, and to Si of the surface; its sort is unchecked against measurements", "r²SCAN": 102.13, "RPBE": 101.97, "PBEsol": 101.99}], "agreement": {"margin": 0.1, "all methods": {"on_each_member's_sign": {"agree": 4, "disagree": 0}, "on_each_pair's_order": {"agree": 6, "disagree": 0}}, "RPBE against r²SCAN": {"on_each_member's_sign": {"agree": 4, "disagree": 0}, "on_each_pair's_order": {"agree": 6, "disagree": 0}, "mean_difference": -0.05, "mean_absolute_difference_as_percent_of_the_mean_size": 0.1, "mean_absolute_difference_in_changes_between_members_as_percent_of_their_mean_size": 7.7}, "PBEsol against r²SCAN": {"on_each_member's_sign": {"agree": 4, "disagree": 0}, "on_each_pair's_order": {"agree": 6, "disagree": 0}, "mean_difference": -0.0125, "mean_absolute_difference_as_percent_of_the_mean_size": 0.1, "mean_absolute_difference_in_changes_between_members_as_percent_of_their_mean_size": 9.4}}}, {"quantity": "shift of the named atom's line from the free molecule's, in eV", "methods_and_checks": ["Plane-wave PAW DFT in VASP 6.6.1, as the difference of total energies with and without a core hole, corrected on a surface for the hole's periodic images. Each functional takes the same structure, which r²SCAN+rVV10 in our DFT code relaxed, mostly from a learned potential's proposal. Each element's binding energies are tied to one measured line, so the functionals' agreement on their size shows little, and it's their changes between members that test them. The runs have a frozen core, and on our test molecules r²SCAN's 2p shifts of Al, Si, P and S were on average 6 to 7% larger than all-electron PySCF's, by up to 0.6 eV, and some metals' were off by as large a share or more. A small shift whose initial- and final-state parts nearly cancel can be off by a larger one. A member with unlike atoms of an element gives the sort that its note names. Unless the quantity names an element, that atom can be of another element from one member to the next, as the one that binds comes first. Outside metals each face has its own zero, its vacuum level, so a change of binding energy between faces includes that of their potentials, and spectra wouldn't show it as it stands. Members can differ in their site and coverage, and their own records have the known errors."], "members": [{"member": "SiH3Cl", "note": "2p3/2 of Si in SiH3, bonded to 3 H, and to 2 Si and 2 Ti of the surface; counted from free SiH3Cl's Si bonded to 3 H and Cl; its sort is unchecked against measurements", "r²SCAN": -4.3, "RPBE": -4.29, "PBEsol": -4.1}, {"member": "SiH2Cl2", "note": "2p3/2 of Si in SiH2, bonded to 2 H, and to 2 Si and Ti of the surface; counted from free SiH2Cl2's Si bonded to 2 H and 2 Cl; its sort is unchecked against measurements", "r²SCAN": -5.69, "RPBE": -5.59, "PBEsol": -5.38}, {"member": "SiHCl3", "note": "2p3/2 of Si in Cl2HSi, bonded to H and 2 Cl, and to Si of the surface; counted from free SiHCl3's Si bonded to H and 3 Cl; its sort is unchecked against measurements", "r²SCAN": -4.09, "RPBE": -4.08, "PBEsol": -3.94}, {"member": "SiCl4", "note": "2p3/2 of Si in Cl3Si, bonded to 3 Cl, and to Si of the surface; counted from free SiCl4's Si bonded to 4 Cl; its sort is unchecked against measurements", "r²SCAN": -4.3, "RPBE": -4.28, "PBEsol": -4.15}], "agreement": {"margin": 0.1, "all methods": {"on_each_member's_sign": {"agree": 4, "disagree": 0}, "on_each_pair's_order": {"agree": 5, "disagree": 0, "too_close_to_tell": 1}}, "RPBE against r²SCAN": {"on_each_member's_sign": {"agree": 4, "disagree": 0}, "on_each_pair's_order": {"agree": 5, "disagree": 0, "too_close_to_tell": 1}, "mean_difference": 0.035, "mean_absolute_difference_as_percent_of_the_mean_size": 0.8, "mean_absolute_difference_in_changes_between_members_as_percent_of_their_mean_size": 5.8}, "PBEsol against r²SCAN": {"on_each_member's_sign": {"agree": 4, "disagree": 0}, "on_each_pair's_order": {"agree": 5, "disagree": 0, "too_close_to_tell": 1}, "mean_difference": 0.203, "mean_absolute_difference_as_percent_of_the_mean_size": 4.4, "mean_absolute_difference_in_changes_between_members_as_percent_of_their_mean_size": 11.0}}}, {"quantity": "Cl 2p3/2 binding energy from the Fermi level, in eV", "methods_and_checks": ["Plane-wave PAW DFT in VASP 6.6.1, as the difference of total energies with and without a core hole, corrected on a surface for the hole's periodic images. Each functional takes the same structure, which r²SCAN+rVV10 in our DFT code relaxed, mostly from a learned potential's proposal. Each element's binding energies are tied to one measured line, so the functionals' agreement on their size shows little, and it's their changes between members that test them. The runs have a frozen core, and on our test molecules r²SCAN's 2p shifts of Al, Si, P and S were on average 6 to 7% larger than all-electron PySCF's, by up to 0.6 eV, and some metals' were off by as large a share or more. A small shift whose initial- and final-state parts nearly cancel can be off by a larger one. A member with unlike atoms of an element gives the sort that its note names. Unless the quantity names an element, that atom can be of another element from one member to the next, as the one that binds comes first. Outside metals each face has its own zero, its vacuum level, so a change of binding energy between faces includes that of their potentials, and spectra wouldn't show it as it stands. Members can differ in their site and coverage, and their own records have the known errors."], "members": [{"member": "SiH3Cl", "note": "2p3/2 of Cl, bonded to Ti of the surface; its sort is unchecked against measurements", "r²SCAN": 198.01, "RPBE": 198.04, "PBEsol": 198.08}, {"member": "SiH2Cl2", "note": "2p3/2 of Cl, bonded to Ti of the surface; its sort is unchecked against measurements", "r²SCAN": 197.99, "RPBE": 198.02, "PBEsol": 198.06}, {"member": "SiHCl3", "note": "2p3/2 of Cl, bonded to Ti of the surface; its sort is unchecked against measurements", "r²SCAN": 198.14, "RPBE": 198.15, "PBEsol": 198.21}, {"member": "SiCl4", "note": "2p3/2 of Cl, bonded to Ti of the surface; its sort is unchecked against measurements", "r²SCAN": 198.07, "RPBE": 198.09, "PBEsol": 198.13}], "agreement": {"margin": 0.1, "all methods": {"on_each_member's_sign": {"agree": 4, "disagree": 0}, "on_each_pair's_order": {"agree": 2, "disagree": 0, "too_close_to_tell": 4}}, "RPBE against r²SCAN": {"on_each_member's_sign": {"agree": 4, "disagree": 0}, "on_each_pair's_order": {"agree": 2, "disagree": 0, "too_close_to_tell": 4}, "mean_difference": 0.0225, "mean_absolute_difference_as_percent_of_the_mean_size": 0.0, "mean_absolute_difference_in_changes_between_members_as_percent_of_their_mean_size": null}, "PBEsol against r²SCAN": {"on_each_member's_sign": {"agree": 4, "disagree": 0}, "on_each_pair's_order": {"agree": 2, "disagree": 0, "too_close_to_tell": 4}, "mean_difference": 0.0675, "mean_absolute_difference_as_percent_of_the_mean_size": 0.0, "mean_absolute_difference_in_changes_between_members_as_percent_of_their_mean_size": null}}}, {"quantity": "shift from the substrate's own line, of a surface atom that the species has changed, in eV", "methods_and_checks": ["Plane-wave PAW DFT in VASP 6.6.1, as the difference of total energies with and without a core hole, corrected on a surface for the hole's periodic images. Each functional takes the same structure, which r²SCAN+rVV10 in our DFT code relaxed, mostly from a learned potential's proposal. Each element's binding energies are tied to one measured line, so the functionals' agreement on their size shows little, and it's their changes between members that test them. The runs have a frozen core, and on our test molecules r²SCAN's 2p shifts of Al, Si, P and S were on average 6 to 7% larger than all-electron PySCF's, by up to 0.6 eV, and some metals' were off by as large a share or more. A small shift whose initial- and final-state parts nearly cancel can be off by a larger one. A member with unlike atoms of an element gives the sort that its note names. Unless the quantity names an element, that atom can be of another element from one member to the next, as the one that binds comes first. Outside metals each face has its own zero, its vacuum level, so a change of binding energy between faces includes that of their potentials, and spectra wouldn't show it as it stands. Members can differ in their site and coverage, and their own records have the known errors."], "members": [{"member": "SiH3Cl", "note": "2p3/2 of surface Ti bonded to 8 Si, and to Cl of the species; its sort is unchecked against measurements", "r²SCAN": 0.84, "RPBE": 0.78, "PBEsol": 0.78}, {"member": "SiH2Cl2", "note": "2p3/2 of surface Ti bonded to 8 Si, and to Cl of the species; its sort is unchecked against measurements", "r²SCAN": 0.89, "RPBE": 0.82, "PBEsol": 0.81}, {"member": "SiHCl3", "note": "2p3/2 of surface Ti bonded to 8 Si, and to Cl of the species; its sort is unchecked against measurements", "r²SCAN": 0.58, "RPBE": 0.53, "PBEsol": 0.53}, {"member": "SiCl4", "note": "2p3/2 of surface Ti bonded to 8 Si, and to Cl of the species; its sort is unchecked against measurements", "r²SCAN": 0.52, "RPBE": 0.48, "PBEsol": 0.49}], "agreement": {"margin": 0.1, "all methods": {"on_each_member's_sign": {"agree": 4, "disagree": 0}, "on_each_pair's_order": {"agree": 4, "disagree": 0, "too_close_to_tell": 2}}, "RPBE against r²SCAN": {"on_each_member's_sign": {"agree": 4, "disagree": 0}, "on_each_pair's_order": {"agree": 4, "disagree": 0, "too_close_to_tell": 2}, "mean_difference": -0.055, "mean_absolute_difference_as_percent_of_the_mean_size": 7.8, "mean_absolute_difference_in_changes_between_members_as_percent_of_their_mean_size": 7.3}, "PBEsol against r²SCAN": {"on_each_member's_sign": {"agree": 4, "disagree": 0}, "on_each_pair's_order": {"agree": 4, "disagree": 0, "too_close_to_tell": 2}, "mean_difference": -0.055, "mean_absolute_difference_as_percent_of_the_mean_size": 7.8, "mean_absolute_difference_in_changes_between_members_as_percent_of_their_mean_size": 11.7}}}]}